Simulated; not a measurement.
{"formula": "NdB4", "space_group": "P4/mbm", "property": "relaxed structure and ground state", "method": {"name": "PBE+D3", "program": "our DFT code", "in_general": "The crystal is relaxed with density functional theory in our DFT code, a plane-wave PAW code, using PBE+D3, with spin. That is PBE, a GGA functional, with the D3(BJ) correction for dispersion forces. DFT starts from a learned potential's guess (PET-MAD or PET-OMat) where that lies near the starting structure, and from the starting structure too where the guess goes far. A few collinear magnetic orders are tried wherever a moment survives, and the relaxation keeps the starting symmetry unless such an order lowers it. All this is at 0 K, for perfectly ordered crystals, without zero-point energy, spin–orbit coupling or a Hubbard U.", "caveats": ["Holding 4f in the core can leave false steps in formation energy against La and Lu, which keep it in the valence. We haven't measured them in PBE+D3. A frozen 4f shell overstates the lanthanides' contraction. In our r²SCAN tests against measured cells, insulators' volumes were typically 2% too large with Pr or Nd and 1 to 2% too small with Dy to Tm, against 0.5% too large with Y, La or Lu.", "Our PAW files hold the 4f electrons of Nd in the core, as those of a trivalent ion, so its 4f moments and levels are left out unless a method treats that shell by name."]}, "notes": ["Nd is calculated as trivalent, with its 4f electrons held in the core, so their moment and levels are left out. Its PAW file is pslibrary's, regenerated by Quantum ESPRESSO 7.5's atomic code with an added f projector that was set by agreement with VASP.", "Holding 4f in the core can leave false steps in formation energy against La and Lu, which keep it in the valence. We haven't measured them in PBE+D3. A frozen 4f shell overstates the lanthanides' contraction. In our r²SCAN tests against measured cells, insulators' volumes were typically 2% too large with Pr or Nd and 1 to 2% too small with Dy to Tm, against 0.5% too large with Y, La or Lu."], "values": {"volume_Å3_per_atom": 10.54, "density_g_per_cm3": 5.91, "formation_energy_eV_per_atom": -0.596, "band_gap_eV": 0.0, "magnetic_order_without_4f_moments": "none"}, "structure": {"cell": {"a": 7.182, "c": 4.088}, "sites": [["Nd", "4g", 0.1827, 0.6827, 0], ["B", "4e", 0, 0, 0.2048], ["B", "4h", 0.4121, 0.9121, 0.5], ["B", "8j", 0.0391, 0.1746, 0.5]], "relaxed_in": "PBE+D3", "starting_structure": "a measured one from the Crystallography Open Database", "before_relaxation": {"space_group": "P4/mbm", "cell": {"a": 7.178, "c": 4.1}, "sites": [["Nd", "4g", 0.1831, 0.6831, 0], ["B", "4e", 0, 0, 0.2053], ["B", "4h", 0.4114, 0.9114, 0.5], ["B", "8j", 0.0392, 0.1749, 0.5]]}}, "measured": ["Measured at an unlisted temperature: a = 7.178 Å and c = 4.100 Å (Journal of Alloys and Compounds 316, 4, 2001; COD 1511491). The relaxed volume is 0.2% smaller. In the measured cell, the relaxed fractional coordinates put every atom within 0.01 Å of its measured place."], "notes_on_the_results": {"notes": ["Relaxed NdB₄: space group P4/mbm, 20 atoms in the primitive cell, 10.54 Å³ per atom, 5.91 g/cm³", "Neighbours: Nd has 18 B at 2.76 to 3.10 Å and 5 Nd (1 at 3.71 and 4 at 3.72 Å). B1 has 5 B (1 at 1.67 and 4 at 1.76 Å) and 4 Nd at 2.76 Å. B2 has 3 B (2 at 1.74 and 1 at 1.79 Å) and 6 Nd (4 at 2.90 and 2 at 3.10 Å). B3 has 5 B (1 at 1.74, 2 at 1.76 and 2 at 1.82 Å) and 4 Nd (2 at 2.79 and 2 at 2.86 Å).", "Formation energy: −0.596 eV per atom, from double hcp Nd (space group P6_3/mmc) and α-rhombohedral B (space group R-3m).", "Magnetism: no moments survive from a start with parallel spins. Nd's 4f moment is left out, since its 4f electrons are held in the core.", "Band gap (PBE+D3): none, so it is a metal. Its electrons could fill whole bands, but these overlap the next by at least 0.81 eV. The density of states at the Fermi level, averaged over about 0.1 eV, is 0.09 per eV per atom."]}, "run_times": {"this_calculation": ["The learned potential PET-OMat, first guess at the structure, which DFT may not use (20 atoms): 8 s on 4 vCPUs (AMD EPYC).", "Our DFT code, PBE+D3 single point, 4 runs (20 atoms): from 3 s (160 k-points, light settings) to 7 s (400 k-points) on 4 vCPUs (AMD EPYC), summing to 23 s.", "Our DFT code, PBE+D3 relaxation (20 atoms, 180 k-points, 6 steps): 8 s on 16 vCPUs (AMD EPYC).", "Our DFT code, PBE+D3 single point with band energies (20 atoms, 216 k-points, bands at 128 k-points): 4 s on 16 vCPUs (AMD EPYC).", "s-dftd3, D3 dispersion energies at several volumes (20 atoms): 1 s on 4 vCPUs (Intel Xeon).", "Together these used 5.3 vCPU-minutes."]}}